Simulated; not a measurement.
{"formula": "Ti4RhGa3", "space_group": "P4/mmm", "property": "relaxed structure and formation energy", "method": {"name": "r²SCAN", "program": "dft", "known_error": "On alloys and other crystals with few anions or none in our tests, it missed measured formation enthalpies by 0.05 eV per atom and volumes by 1.5% on average. Its competing phases and elements may have used any of our builds. Put on one zero, their energies agreed within 0.13 meV per atom in nine of ten, but about one magnetic run in fifty ended in another state."}, "notes": ["A learned potential took the relaxation's first steps, and DFT finished it. No distortion of lower symmetry was looked for, except any that an order of spins or orbitals brings, so the crystal may be unstable against one.", "The hull is built from a list of measured and predicted phases of these elements, in the same method. Most of those were relaxed by a learned potential and then loosely by DFT, which in a few left the potential's cell as it was.", "In our tests the cohesive energies of 22 transition metals missed by 0.4 eV per atom on average, and a compound carries its elements' errors in proportion.", "The states at the Fermi level are averaged over about 0.1 eV.", "A label such as Ti1 counts that element's sites, in the structure's order.", "The formation energy is relative to ω-Ti (lower in r²SCAN than its usual form), fcc Rh and α-Ga.", "Our list of phases has no other structure of this formula, so none was compared."], "caution": "Some of these results are doubtful; see the notes after them.", "values": {"formation_energy_eV_per_atom": -0.501, "energy_above_hull_meV_per_atom": 122, "cohesive_energy_eV_per_atom": 4.59, "band_gap_eV": 0.0, "states_at_fermi_level_per_eV_per_atom": 0.82, "unenhanced_sommerfeld_coefficient_mJ_per_K2_per_mol_of_atoms": 1.92, "density_g_per_cm3": 6.77, "volume_Å3_per_atom": 15.45, "magnetic_order": "ferrimagnetic", "kind_of_order_is_decided_in_this_method": false, "net_moment_μB_per_formula_unit": 0.5, "dimensions_of_bonding": 3, "is_polar": false, "nearest_neighbours_Å": {"Ti–Ga": 2.72, "Ti–Rh": 2.72}, "neighbours": {"Ti1": "4 Rh at 2.72 Å, 4 Ga at 2.72 Å and 6 Ti (1 at 2.76, 1 at 2.84 and 4 at 3.32 Å)", "Ti2": "8 Ga (4 at 2.73 and 4 at 2.76 Å) and 6 Ti (1 at 2.79, 1 at 2.84 and 4 at 3.32 Å)", "Rh": "8 Ti at 2.72 Å and 2 Ga at 2.76 Å", "Ga1": "8 Ti at 2.73 Å and 2 Ga at 2.85 Å", "Ga2": "8 Ti (4 at 2.72 and 4 at 2.76 Å), 1 Rh at 2.76 Å and 1 Ga at 2.85 Å"}, "shortest_distances_of_other_pairs_Å": {"Rh–Rh": 3.32}, "lowest_mixture_of_other_formulas": [{"formula": "Ti5Ga3", "space_group": "I4/mcm", "share_of_atoms": 0.5, "formation_energy_eV_per_atom": -0.507, "structure_is_from": "the Materials Project"}, {"formula": "TiGa", "space_group": "P4/mmm", "share_of_atoms": 0.25, "formation_energy_eV_per_atom": -0.527, "structure_is_from": "the Materials Project"}, {"formula": "Rh2TiGa", "space_group": "I4/mmm", "share_of_atoms": 0.25, "formation_energy_eV_per_atom": -0.951, "structure_is_from": "OQMD"}], "energy_above_that_mixture_meV_per_atom": 122}, "structure": {"cell": {"a": 3.318, "c": 11.224}, "sites": [["Ti", "2g", 0, 0, 0.1229], ["Ti", "2g", 0, 0, 0.3756], ["Rh", "1c", 0.5, 0.5, 0], ["Ga", "1d", 0.5, 0.5, 0.5], ["Ga", "2h", 0.5, 0.5, 0.2462]], "relaxed_in": "r²SCAN", "before_relaxation": {"source": "a calculated one from the Alexandria database", "space_group": "P4/mmm", "cell": {"a": 3.35, "c": 11.165}, "sites": [["Ti", "2g", 0, 0, 0.1234], ["Ti", "2g", 0, 0, 0.3762], ["Rh", "1c", 0.5, 0.5, 0], ["Ga", "1d", 0.5, 0.5, 0.5], ["Ga", "2h", 0.5, 0.5, 0.2466]]}}, "notes_on_the_results": {"notes": ["The magnetic order is undecided, since the lowest states are too close to rank with confidence. DFT often gives a metal weak moments that the real one lacks, so this one's may not be real."]}, "run_times": {"relaxation_and_ground_state": ["The learned potential PET-MAD, first guess at the structure, which DFT may not use (8 atoms): 16 s on 4 vCPUs (AMD EPYC).", "r²SCAN single point, 17 runs: from 9 s (8 atoms, 256 k-points, light settings) to 73 s (8 atoms, 768 k-points, spin-polarised) on 4 vCPUs (Intel Xeon), summing to 9.5 min.", "r²SCAN single point (16 atoms, 384 k-points, spin-polarised): 44 s on 16 vCPUs (Intel Xeon).", "r²SCAN relaxation (8 atoms, 324 k-points, 5 steps): 19 s on 4 vCPUs (Intel Xeon).", "r²SCAN relaxation, 5 runs: from 8 s (8 atoms, 726 k-points, 5 steps) to 32 s (8 atoms, 324 k-points, spin-polarised, 5 steps) on 16 vCPUs, summing to 1.8 min.", "r²SCAN single point (8 atoms, 72 k-points, spin-polarised): 4.3 min on 4 vCPUs (Intel Xeon).", "r²SCAN single point with band energies (8 atoms, 768 k-points, bands at 164 k-points, spin-polarised): 32 s on 16 vCPUs (Intel Xeon).", "Together these used 1.8 vCPU-hours."]}}